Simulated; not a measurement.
{"formula": "C7H4N2O2Se", "space_group": "P2_1", "property": "electric field gradients and quadrupole couplings", "method": {"name": "r²SCAN+rVV10", "program": "dft", "known_error": "In our tests on 74 crystals, 83 quadrupole couplings of various elements lay typically 10% from the measured ones, and within 25% four times in five, though small ones can be far off."}, "notes": ["The gradients are for atoms at rest. Vzz is the tensor's principal value of largest size. A coupling is the size of eQVzz/h, for the isotope's tabulated quadrupole moment Q (Stone, IAEA, INDC(NDS)-0833, 2021). A site's number counts its element's sites in the structure's order.", "Our tests had no ²H, and no ¹⁴N in a molecule. Where water or a CH₃, NH₃ or NH₄ group turns, a measured coupling is an average, and can be far smaller.", "The remaining notes are on the crystal's structure and ground state.", "In a crystal of molecules, the gap in r²SCAN+rVV10 was typically 35 to 45% narrower than by G₀W₀ in our tests."], "values": {"sites": {"C1": {"Vzz_1e21_V_per_m2": 2.66, "asymmetry": 0.38}, "C2": {"Vzz_1e21_V_per_m2": -2.6, "asymmetry": 0.09}, "C3": {"Vzz_1e21_V_per_m2": -3.12, "asymmetry": 0.09}, "C4": {"Vzz_1e21_V_per_m2": 3.52, "asymmetry": 0.26}, "C5": {"Vzz_1e21_V_per_m2": 2.62, "asymmetry": 0.36}, "C6": {"Vzz_1e21_V_per_m2": -2.96, "asymmetry": 0.78}, "C7": {"Vzz_1e21_V_per_m2": 3.44, "asymmetry": 0.22}, "H1": {"Vzz_1e21_V_per_m2": 2.76, "asymmetry": 0.08, "isotope": "2H", "quadrupole_coupling_size_MHz": 0.19, "highest_NQR_line_MHz": 0.147}, "H2": {"Vzz_1e21_V_per_m2": 2.85, "asymmetry": 0.04, "isotope": "2H", "quadrupole_coupling_size_MHz": 0.197, "highest_NQR_line_MHz": 0.15}, "H3": {"Vzz_1e21_V_per_m2": 2.84, "asymmetry": 0.07, "isotope": "2H", "quadrupole_coupling_size_MHz": 0.196, "highest_NQR_line_MHz": 0.151}, "H4": {"Vzz_1e21_V_per_m2": 2.9, "asymmetry": 0.03, "isotope": "2H", "quadrupole_coupling_size_MHz": 0.2, "highest_NQR_line_MHz": 0.152}, "O1": {"Vzz_1e21_V_per_m2": -22.3, "asymmetry": 0.65, "isotope": "17O", "quadrupole_coupling_size_MHz": 13.8, "highest_NQR_line_MHz": 3.87}, "O2": {"Vzz_1e21_V_per_m2": -21.8, "asymmetry": 0.75, "isotope": "17O", "quadrupole_coupling_size_MHz": 13.5, "highest_NQR_line_MHz": 3.72}, "N1": {"Vzz_1e21_V_per_m2": -7.83, "asymmetry": 0.44, "Vzz_axis": "towards a neighbouring C", "isotope": "14N", "quadrupole_coupling_size_MHz": 3.87, "highest_NQR_line_MHz": 3.33}, "N2": {"Vzz_1e21_V_per_m2": -2.53, "asymmetry": 0.14, "Vzz_axis": "at 60° to its shortest bond (to O)", "isotope": "14N", "quadrupole_coupling_size_MHz": 1.25, "highest_NQR_line_MHz": 0.981}, "Se": {"Vzz_1e21_V_per_m2": -58.9, "asymmetry": 0.79}}}, "structure": {"cell": {"a": 3.864, "b": 6.894, "c": 13.885, "beta": 88.3}, "sites": [["C", "2a", 0.0633, 0, 0.1723], ["C", "2a", 0.1218, 0.8311, 0.4553], ["C", "2a", 0.1413, 0.9883, 0.2697], ["C", "2a", 0.1588, 0.1644, 0.1209], ["C", "2a", 0.3171, 0.1364, 0.3157], ["C", "2a", 0.3345, 0.3113, 0.1675], ["C", "2a", 0.4169, 0.2992, 0.2639], ["H", "2a", 0.0751, 0.3851, 0.8633], ["H", "2a", 0.1006, 0.1781, 0.0456], ["H", "2a", 0.3785, 0.1279, 0.3911], ["H", "2a", 0.4437, 0.914, 0.7013], ["O", "2a", 0.3305, 0.5022, 0.0315], ["O", "2a", 0.3719, 0.1013, 0.8483], ["N", "2a", 0.2059, 0.8813, 0.5308], ["N", "2a", 0.4372, 0.4825, 0.1132], ["Se", "2a", 0.0131, 0.2572, 0.6643]], "relaxed_in": "r²SCAN+rVV10", "starting_structure": "a measured one from the Crystallography Open Database"}, "ground_state": {"method": "r²SCAN+rVV10", "program": "dft", "energy_above_hull_meV_per_atom": 513, "magnetic_order": "none"}, "notes_on_the_results": {"notes": ["By Löwdin's projections, N1's p orbital along the axis of Vzz holds 1.49 electrons, and the two across it 1.11 each on average; N2's p orbital along the axis of Vzz holds 1.13 electrons, and the two across it 1.06 each on average. These counts move charge from anions to cations, so they compare only between sites with like neighbours, and to about 0.03 electron. In our tests such counts followed large changes of a gradient, but not always those of about 10%.", "The remaining notes are on the crystal's structure and ground state.", "Its volume ends 8% smaller than in the measured structure from which it began. The calculation leaves out thermal and zero-point expansion."]}, "run_times": {"this_property": ["r²SCAN+rVV10 single point with electric field gradients (32 atoms, 112 k-points): 18 s on 16 vCPUs (AMD EPYC).", "r²SCAN+rVV10 single point (32 atoms, 112 k-points): 27 s on 16 vCPUs (AMD EPYC).", "Together these used 12 vCPU-minutes."]}}